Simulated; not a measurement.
{"formula": "TaPt6Ag", "space_group": "P4/mmm", "property": "electric field gradients and quadrupole couplings", "method": {"name": "r²SCAN", "program": "dft", "known_error": "These runs use's own PAW data, which differ from the ground state's."}, "notes": ["The gradients are for atoms at rest. Vzz is the tensor's principal value of largest size. A coupling is the size of eQVzz/h, for the isotope's tabulated quadrupole moment Q (Stone, IAEA, INDC(NDS)-0833, 2021). A site's number counts its element's sites in the structure's order.", "Spin–orbit coupling is left out, which can move the gradients at and beside Ta and Pt. In our tests it moved some heavy elements' by next to nothing, and Bi's in Bi₂Se₃ by over half."], "caution": "Some of these results are doubtful; see the notes after them.", "values": {"sites": {"Ta": {"Vzz_1e21_V_per_m2": -4.35, "asymmetry": 0.0, "isotope": "181Ta", "quadrupole_coupling_size_MHz": 333, "highest_NQR_line_MHz": 71.4}, "Pt1": {"Vzz_1e21_V_per_m2": -8.22, "asymmetry": 0.0, "Vzz_axis": "along c"}, "Pt2": {"Vzz_1e21_V_per_m2": 2.56, "asymmetry": 0.0, "Vzz_axis": "along c"}, "Pt3": {"Vzz_1e21_V_per_m2": -5.24, "asymmetry": 0.69, "Vzz_axis": "at right angles to c"}, "Ag": {"Vzz_1e21_V_per_m2": 3.1, "asymmetry": 0.0}}}, "structure": {"cell": {"a": 3.984, "c": 7.865}, "sites": [["Ta", "1a", 0, 0, 0], ["Pt", "1c", 0.5, 0.5, 0], ["Pt", "1d", 0.5, 0.5, 0.5], ["Pt", "4i", 0, 0.5, 0.2409], ["Ag", "1b", 0, 0, 0.5]], "relaxed_in": "r²SCAN", "starting_structure": "a guess, made by putting other elements into another crystal's structure, and relaxing or resizing it with learned potentials"}, "ground_state": {"method": "r²SCAN", "program": "dft", "energy_above_hull_meV_per_atom": 0, "magnetic_order": "none"}, "notes_on_the_results": {"notes": ["By Löwdin's projections in the DFT code, Pt1's d orbitals hold 8.92 electrons, and dxy + dx²−y² − (dxz + dyz)/2 − dz² is −0.03, with z along the axis of Vzz; Pt2's d orbitals hold 9.07 electrons, and dxy + dx²−y² − (dxz + dyz)/2 − dz² is +0.11, with z along the axis of Vzz; Pt3's d orbitals hold 8.96 electrons, and dxy + dx²−y² − (dxz + dyz)/2 − dz² is +0.02, with z along the axis of Vzz. These counts move charge from anions to cations, so they compare only between sites with like neighbours, and to about 0.03 electron. A positive imbalance makes Vzz more positive, but uneven p orbitals, which aren't counted, often outweigh it.", "The gradient at Pt1, Pt2 and Pt3 is what is left of large parts that cancel.", "At Ta and Ag, a coarser mesh of k-points may change the gradient by up to a quarter, or by 0.04 × 10²¹ V/m² where it is small.", "We haven't compared a gradient at Pt1, Pt2 and Pt3 with measurement, so the known error doesn't cover it."]}, "run_times": {"this_property": ["r²SCAN single point with electric field gradients (8 atoms, 3,150 k-points): 76 s on 4 vCPUs (Intel Xeon).", "r²SCAN single point with electric field gradients on a coarser k-mesh as a check (8 atoms, 1,536 k-points): 47 s on 4 vCPUs (Intel Xeon).", "r²SCAN single point (8 atoms, 810 k-points): 20 s on 4 vCPUs (AMD EPYC).", "Together these used 9.5 vCPU-minutes."]}}